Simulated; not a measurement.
{"property": "core-level binding energies and their shifts (XPS)", "surface": "amorphous HfO₂ with 6.7 OH per nm²", "species": "SiMe3(OH) (hydroxytrimethylsilane), adsorbed whole. Its O is bonded to 1 Hf of the surface. It donates 1 hydrogen bond.", "structure_from": "r²SCAN+rVV10 in our DFT code relaxed it, after a search with a learned potential. It's the lowest structure found in which the adsorbate stays whole, and its reactions, which may lead lower, weren't searched for. In that functional it lies at -1.32 eV from the clean slab and the free adsorbate.", "series": ["Core levels after adsorption of trimethylsilyl compounds, Me3SiX, on amorphous HfO₂ with 6.7 OH per nm², changing the group X", "Core levels after adsorption of SiMe3(OH) on hydroxylated amorphous oxides, changing the oxide"], "slab": "The slab was cut from a glass that the learned potential PET-MAD-S 1.6 quenched from the melt, and that r²SCAN+rVV10 relaxed to zero stress. Its lower part is held, and carries three split water molecules. That potential placed the water, and annealed the slab, and r²SCAN+rVV10 then chose among several forms. Here its cell has 64 O, 28 Hf, 24 H, Si and 3 C in all, on 1.19 nm², which makes 0.84 of the added species per nm². This is one patch of 1.2 nm² of one glass, whose sites differ from each other and from other patches'.", "definition": "A binding energy is the energy that takes one electron out of that atom's core shell, with the other electrons relaxed and the nuclei held, as in the main line of an X-ray photoelectron spectrum (XPS). It counts from the clean face's vacuum level, with the substrate's own lines held where they are on the clean face, as spectra are aligned in practice. A measured spectrum counts from the sample's Fermi level, and so lies several eV lower, so it's the distances between the lines here, the substrate's included, that compare with one. A shift is this line less the other, so that a positive one is a higher binding energy. Its initial-state part is the change in the depth of the shell's Kohn–Sham level without a hole, and its final-state part is the rest, which is negative where the hole is better screened. Satellites, multiplets and vibrations are left out.", "method": "Plane-wave PAW DFT in VASP 6.6.1, in r²SCAN, HSE06 and PBEsol, all on that one structure, with a cutoff of 450 eV, real-space projectors, Gaussian smearing of 0.05 eV, the Γ point, and the Coulomb kernel cut off across the vacuum. The PAW files are O, Hf_sv_GW, H, Si_GW and C. Each energy is the difference of two self-consistent total energies, with and without the hole (ΔSCF). The hole is spherical and has no spin, and the rest of the core is frozen. The runs have no spin. The electron leaves the slab. Our own classical correction turns the thin slab, with a hole in every cell, into a thick solid with one hole. It treats the hole as a charge in a layered dielectric (after Komsa and Pasquarello, Phys. Rev. Lett. 110, 095505, 2013), whose permittivity is the slab's own answer to a field in r²SCAN. With a hole the bands' fillings are held, with few or no empty bands, so VASP's warnings of too few bands and of their order are expected. The energy is minimised until a step gains under 3 meV, or for at most 16 steps (twice, if those still gain over 30), in PBEsol from the ground state's orbitals, and then in each other functional from the last one's. That aims at the state which grows out of the ground state, though where the hole pulls an empty level down, electrons can drift into it. Charges are Bader's, from critic2, and count the hole's own. They're only a rough guide to a shift, since a hole makes its atom's basin swell, and the border between two atoms of one element moves easily. So a species' gain of Bader electrons overstates what the hole draws from the slab, most of all where its atom is bonded to the surface. A bond here is a distance within about 0.4 Å of the sum of two covalent radii.", "scale": "The calculation gives only differences, so each functional is made to match one measured line of each element, which no shift depends on: Si 2p3/2 at 107.1 eV in SiH4 gas (our estimate from the 107.3 eV that Ozaki et al., 2016 give for Si 2p, which we take for the doublet's centre); O 1s at 539.9 eV in H2O gas (as given by Ozaki et al., 2016); C 1s at 290.84 eV in CH4 gas (as given by Wang and Chong, 2025); Hf 4f7/2 at 14.2 eV from the Fermi level in hafnium (as given by the X-Ray Data Booklet), with HSE06 made to match r²SCAN on HfCl4 gas instead. ", "known_errors": "Our lab check was on OH, water and small molecules on oxides, half of them on TiO₂. r²SCAN missed 14 measured shifts between two lines of one element in one sample by 0.30 eV on average, or 11% of their mean size (HSE06 by 0.31 eV and PBEsol by 0.29 eV), and by 1.1 at most, and had the right sign in 14 of the 14 of 0.2 eV or more. It missed 4 distances between lines of unlike elements by 0.34 eV on average, or 0.16% (HSE06 by 0.26 eV and PBEsol by 0.53 eV), and by 0.5 at most. That met our own marks. It had no case like this one, with such a species on this sort of substrate, so these values' errors may be larger. A transition metal's own line in a compound is less sure: r²SCAN missed 6 measured shifts of Ti, Cr, Fe and Co between gases by 0.45 eV on average, or 18% (HSE06 by 0.30 eV). The scale of Hf is set in a metallic crystal, and carries over to other materials less well. On such scales r²SCAN's binding energies of gases were off from measurements by -0.1 to +0.1 eV for Sn, -1.2 to -0.3 eV for Ti, -1.1 to -0.3 eV for Cr, +0.3 to +0.4 eV for Fe and +0.2 to +0.9 eV for Co (at most 0.3%), and no other element was tested. A distance between such a line and another element's has that error too, and shifts between like compounds should be surer. On the molecules by which we chose the PAW files, r²SCAN's shifts differed on average from those of all-electron PySCF, whose whole core relaxes, by 0.18 eV for Si (7%; 6 molecules; 0.11 eV in the final-state part alone), 0.03 eV for O (2%; 8 molecules; 0.05 eV in the final-state part alone), 0.05 eV for C (1%; 10 molecules; 0.03 eV in the final-state part alone) and 0.04 eV for Hf (2%; 3 molecules; 0.25 eV in the final-state part alone). In tests on a few insulators and semiconductors, a line moved by 0.03 eV on average and 0.16 at most with the holes twice as far apart, at the same coverage (21 holes, in PBEsol); by 0.03 eV on average and 0.10 at most with a thicker slab (9 holes, in PBEsol); by 0.01 eV on average and 0.08 at most with a finer k-mesh (15 holes, in PBEsol); by 0.03 eV on average and 0.13 at most with a cutoff of 600 eV and exact projectors (9 holes, in r²SCAN). Between our thin slabs of one compound, the distance of the substrate's own lines from each other varies by up to about 0.4 eV (0.7 in SrTiO₃). No shift of a surface species from a free molecule was checked against measurements, and such a one also has the error of the face's vacuum level. The lines are for this coverage, and include the field of the species in the other cells. In three PBEsol tests outside metals, a quarter of the coverage moved a line by 0.14 to 0.37 eV, or 14 to 27% of the species' change to the vacuum level. A line also depends on its structure: bonds 0.02 Å shorter moved one molecule's Hf 4f by 0.22 eV.", "substrate": {"about": "Its own lines are of a hole on one atom near the clean slab's middle, which is only 6 Å under its outermost atoms, moved by their initial-state shifts to the mean of that element's atoms there.", "binding_energy_eV": {"Hf 4f7/2": {"r²SCAN": 20.53, "HSE06": 20.5, "PBEsol": 20.19}, "O 1s": {"r²SCAN": 534.35, "HSE06": 534.35, "PBEsol": 534.51}}, "standard_deviation_of_those_atoms'_levels_in_r²SCAN_eV": {"Hf": 0.2, "O": 0.3}, "electronic_permittivity_in_the_slab's_middle_in_r²SCAN": 4.3, "change_of_the_vacuum_level_from_the_clean_face's_in_r²SCAN_eV": -0.33}, "lines": [{"line": "Si 2p3/2", "atom": "Si1", "which_is": "Si in SiMe3(OH), bonded to O and 3 C", "atoms_like_it_with_itself": 1, "bond_lengths_ang": {"O": [1.68], "C": [1.86, 1.87, 1.87]}, "height_over_the_clean_face's_outermost_heavy_atom_ang": 0.0, "binding_energy_eV": {"r²SCAN": 105.77, "HSE06": 105.82, "PBEsol": 105.67}, "shifts": [{"from": "free SiMe3(OH)'s Si bonded to O and 3 C", "eV": {"r²SCAN": -0.7, "HSE06": -0.68, "PBEsol": -0.79}, "initial-state_part_in_r²SCAN_eV": 0.43, "final-state_part_in_r²SCAN_eV": -1.13}], "in_r²SCAN": {"bader_charge_without_and_with_the_hole_e": [2.9, 2.17], "species'_gain_of_bader_electrons_with_the_hole": 0.11, "correction_for_the_hole's_images_already_included_eV": 2.93}}, {"line": "O 1s", "atom": "O2", "which_is": "O in SiMe3(OH), bonded to H and Si, and to Hf of the surface", "atoms_like_it_with_itself": 1, "bond_lengths_ang": {"H": [1.01], "Si": [1.68], "surface Hf": [2.32]}, "hydrogen_bonds": ["donated to O, 1.68 Å from the H"], "height_over_the_clean_face's_outermost_heavy_atom_ang": -0.9, "binding_energy_eV": {"r²SCAN": 536.89, "HSE06": 536.87, "PBEsol": 536.82}, "shifts": [{"from": "the substrate's own line", "eV": {"r²SCAN": 2.54, "HSE06": 2.52, "PBEsol": 2.31}, "initial-state_part_in_r²SCAN_eV": 1.26, "final-state_part_in_r²SCAN_eV": 1.28}, {"from": "free SiMe3(OH)'s O bonded to H and Si", "eV": {"r²SCAN": -1.24, "HSE06": -1.22, "PBEsol": -1.32}, "initial-state_part_in_r²SCAN_eV": 0.5, "final-state_part_in_r²SCAN_eV": -1.74}], "in_r²SCAN": {"bader_charge_without_and_with_the_hole_e": [-1.5, -0.9], "species'_gain_of_bader_electrons_with_the_hole": 0.18, "correction_for_the_hole's_images_already_included_eV": 2.79}}, {"line": "C 1s", "atom": "C3", "which_is": "C in SiMe3(OH), bonded to 3 H and Si", "atoms_like_it_with_itself": 3, "bond_lengths_ang": {"H": [1.09, 1.09, 1.09], "Si": [1.87]}, "height_over_the_clean_face's_outermost_heavy_atom_ang": -0.8, "binding_energy_eV": {"r²SCAN": 288.83, "HSE06": 288.89, "PBEsol": 288.78}, "shifts": [{"from": "free SiMe3(OH)'s C bonded to 3 H and Si", "eV": {"r²SCAN": -1.03, "HSE06": -1.0, "PBEsol": -1.13}, "initial-state_part_in_r²SCAN_eV": 0.26, "final-state_part_in_r²SCAN_eV": -1.29}], "in_r²SCAN": {"bader_charge_without_and_with_the_hole_e": [-0.71, -1.39], "species'_gain_of_bader_electrons_with_the_hole": 0.09, "range_of_the_like_atoms'_initial-state_shifts_from_this_one_eV": [-0.08, 0.01], "correction_for_the_hole's_images_already_included_eV": 2.8}}, {"line": "Hf 4f7/2", "atom": "Hf4", "which_is": "surface Hf bonded to 6 O, and to O of the species", "atoms_like_it_with_itself": 1, "bond_lengths_ang": {"O": [2.05, 2.07, 2.08, 2.12, 2.22, 2.33], "species O": [2.32]}, "height_over_the_clean_face's_outermost_heavy_atom_ang": -3.0, "binding_energy_eV": {"r²SCAN": 20.97, "HSE06": 20.97, "PBEsol": 20.59}, "shifts": [{"from": "the substrate's own line", "eV": {"r²SCAN": 0.45, "HSE06": 0.47, "PBEsol": 0.4}, "initial-state_part_in_r²SCAN_eV": 0.31, "final-state_part_in_r²SCAN_eV": 0.14}], "in_r²SCAN": {"bader_charge_without_and_with_the_hole_e": [2.68, 2.83], "correction_for_the_hole's_images_already_included_eV": 2.48}}], "agreement_of_the_functionals": {"shifts_whose_sign_they_agree_on": 5, "shifts_whose_sign_they_disagree_on": 0, "their_mean_span": "0.13 eV, or 11% of the shifts' mean size"}, "clean_face's_top_atoms'_binding_energies_in_r²SCAN_eV": ["O bonded to H and 2 Hf, 2.6 Å deep: 535.39", "O bonded to H and 2 Hf, 1.3 Å deep: 536.52", "Hf bonded to 6 O, 3.3 Å deep: 20.79", "O bonded to H and Hf, 1.5 Å deep: 535.20", "Hf bonded to 7 O, 3.3 Å deep: 20.74", "O bonded to 3 Hf, 3.4 Å deep: 534.43", "O bonded to 4 Hf, 3.5 Å deep: 533.94", "O bonded to 4 Hf, 3.2 Å deep: 534.44"], "structure": {"about": "In Å, with z along the outward normal. The atoms with lines are numbered, and the rest of the species and the slab's nearest atoms follow.", "cell_ang": [[11.045, 0.0, 0.0], [-0.301, 10.819, 0.0], [0.0, 0.0, 25.0]], "atoms": ["Si1 0.00 0.00 0.00", "O2 -1.11 0.88 -0.91", "C3 0.32 -1.66 -0.81", "Hf4 -1.39 1.74 -3.04", "C 1.54 1.01 0.20", "H 2.27 0.47 0.81", "H 1.32 1.95 0.72", "H 1.99 1.25 -0.76", "H -0.62 -2.07 -1.19", "H 0.74 -2.36 -0.08", "H 1.01 -1.61 -1.65", "C -0.79 -0.29 1.67", "H -0.10 -0.82 2.33", "H -1.04 0.66 2.15", "H -1.71 -0.87 1.59", "H -2.04 0.69 -0.60", "O -3.59 0.31 -0.07", "O -2.66 2.99 -2.03", "O -1.98 1.86 -5.03", "O 0.68 1.85 -2.91", "H -3.82 1.11 0.41", "O -2.99 0.37 -2.75", "O -0.79 3.78 -3.67", "O -0.50 -0.31 -3.72", "O 3.00 0.06 -2.70", "H -3.05 -0.05 -3.69", "H -3.27 -2.05 -0.07", "H -3.51 2.61 -1.78", "H -7.14 -0.78 -0.92", "O 2.20 -1.84 -4.28", "Hf 1.42 0.16 -3.95", "O -2.20 -3.11 -3.42", "Hf -4.59 -0.37 -1.75", "O -3.71 -2.20 -0.91", "O 0.09 -3.27 -4.28", "H 5.18 1.94 -0.52", "O 3.27 3.61 -2.65", "Hf 4.19 1.81 -3.17", "Hf -1.38 3.68 -5.76", "O 5.30 1.49 -1.35"]}, "run_times": ["the ground state of a slab in VASP, in PBEsol and then r²SCAN and then HSE06, with its answer to a field (120 atoms): 2,306 s on 16 vCPUs (AMD EPYC).", "a core hole of a slab in VASP, in PBEsol and then r²SCAN and then HSE06, 4 runs (120 atoms): 1,195 to 1,769 s each on 16 vCPUs (AMD EPYC, Intel Xeon)."]}